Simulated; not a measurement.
{"formula": "Dy3CuSiS7", "space_group": "P6_3", "property": "band gap under pressure", "method": {"name": "r²SCAN, from cells of slightly less and more volume with the shape and atoms relaxed, at 0 K", "program": "our DFT code", "known_error": "In our tests of r²SCAN on nine mostly stiff crystals without moments, the gap's dE/d ln V was on average 1.0 eV from the measured one and its dE/dP 7 meV per GPa, though a soft crystal's error per GPa can be many times that; none of those tests used our PAW files with 4f in the core."}, "notes": ["With 4f held in the core, the band edges are those of the other electrons, and the real crystal may have a 4f level between them.", "The remaining notes are on the crystal's structure and ground state.", "Dy is calculated as trivalent, with its 4f electrons held in the core, so their moment and levels are left out. Its PAW file is pslibrary's, regenerated with an added f projector that was set by agreement with VASP.", "r²SCAN puts Cu's and Ag's filled d levels too high, so such a compound's gap is typically 0.6 to 1.1 eV too narrow, and can close."], "structure": {"cell": {"a": 9.862, "c": 5.689}, "sites": [["Dy", "6c", 0.1291, 0.3574, 0], ["Cu", "2a", 0, 0, 0.4563], ["Si", "2b", "1/3", "2/3", 0.5892], ["S", "2b", "1/3", "2/3", 0.2201], ["S", "6c", 0.0943, 0.257, 0.4721], ["S", "6c", 0.1067, 0.5833, 0.7378]], "relaxed_in": "r²SCAN", "starting_structure": "a calculated one from the Materials Project"}, "values": {"gap_slope_with_pressure_meV_per_GPa": -29.3, "gap_slope_with_log_volume_eV": 2.2, "least_direct_gap_slope_with_log_volume_eV": 1.7, "hydrostatic_bulk_modulus_GPa": 75.1}, "ground_state": {"method": "r²SCAN", "program": "our DFT code", "energy_above_hull_meV_per_atom": 0, "band_gap_eV": 2.05, "magnetic_order_without_4f_moments": "none"}, "notes_on_the_results": {"notes": ["With 2% less and more volume (steps of 0.02 in ln V), and the shape and atoms relaxed, the pressure changes by +1.59 and −1.41 GPa, which is a bulk modulus of 75.1 GPa. Each 1% of volume changes a by 0.27% and c by 0.46%.", "The r²SCAN gap changes by −43 meV when squeezed and by +45 meV when stretched, so dE/d ln V is 2.20 eV and dE/dP is −29.3 meV per GPa.", "The least direct gap changes by −32 meV when squeezed and by +36 meV when stretched, so its dE/d ln V is 1.70 eV and its dE/dP is −22.7 meV per GPa."]}, "run_times": {"this_property": ["Our DFT code, r²SCAN relaxation in a fixed cell, 7 runs (24 atoms, 112 k-points): from 15 s (1 step) to 66 s (5 steps) on 16 vCPUs (AMD EPYC), summing to 4.2 min.", "Our DFT code, r²SCAN single point with band energies, 3 runs (24 atoms, 36 k-points, bands at 36 k-points): 19 to 25 s each on 16 vCPUs (AMD EPYC), summing to 68 s.", "Together these used 85 vCPU-minutes."]}}